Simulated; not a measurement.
{"formula": "WCo3", "space_group": "P-6m2", "property": "magnetic ground state among collinear orders", "method": {"name": "r²SCAN", "program": "dft", "known_error": "On metals of V to Ni other than oxides and halides in our tests, it told rightly whether a magnet has a net moment or is an antiferromagnet in 82 of 96, made strong magnets' net moments 14% too large on average, and gave moments to 13 of 22 that have no magnetic order. Its competing phases and elements may have used one too. Put on one zero, their energies agreed within 0.13 meV per atom in nine of ten, but about one magnetic run in fifty ended in another state."}, "notes": ["The moments are spins alone, and a site's is that within a sphere whose radius is about 0.4 of its atom's shortest bond.", "A label such as Co1 counts that element's sites, in the structure's order.", "The values with spin–orbit coupling rest on a further run, with no atom moved and the spins started along c. All the others leave it out.", "r²SCAN can give a metal moments that are too large, or that the real one lacks, and can choose the wrong order."], "caution": "Some of these results are doubtful; see the notes after them.", "structure": {"cell": {"a": 2.624, "c": 8.227}, "sites": [["W", "1a", 0, 0, 0], ["Co", "1b", 0, 0, 0.5], ["Co", "2h", "1/3", "2/3", 0.2674]], "relaxed_in": "r²SCAN", "starting_structure": "an ordered model of a disordered alloy, made by putting other elements into a structure from the Materials Project or the Crystallography Open Database and relaxing it with the learned potential PET-OMat"}, "values": {"magnetic_order": "antiferromagnetic", "kind_of_order_is_decided_in_this_method": true, "net_moment_μB_per_formula_unit": 0.0, "site_moments_μB": {"Co1": [1.98, -1.98], "Co2": [1.73, -1.73]}, "with_spin_orbit": {"sizes_of_spin_moments_μB": {"Co": {"from": 1.72, "to": 1.98}}}, "without_it_on_the_same_k_points": {"sizes_of_spin_moments_μB": {"Co": {"from": 1.72, "to": 1.98}}}, "list_of_orders": [{"order": "the ground state's order (spins opposed in none of the Co1–Co2 pairs at 2.44 Å, none at 3.59 Å and all of the Co2–Co2 pairs at 4.36 Å)", "energy_meV_per_magnetic_atom": -7.4}, {"order": "parallel spins", "energy_meV_per_magnetic_atom": 0}, {"order": "spins opposed in half of the Co1–Co2 pairs at 2.44 Å, half at 3.59 Å and all of the Co2–Co2 pairs at 4.36 Å", "energy_meV_per_magnetic_atom": 103}, {"order": "spins opposed in all of the Co1–Co2 pairs at 2.44 Å, all at 3.59 Å and none of the Co2–Co2 pairs at 4.36 Å", "energy_meV_per_magnetic_atom": 210}]}, "ground_state": {"method": "r²SCAN", "program": "dft", "energy_above_hull_meV_per_atom": 305}, "notes_on_the_results": {"notes": ["By their coarse meshes of k-points, the list's energies can be several meV off.", "In a separate calculation of its elastic constants at 0 K, a strain lowered the structure's energy, so it came out mechanically unstable. These values are for it undistorted.", "Another structure of this formula, a measured one (COD 1524836) in space group P6_3/mmc, lies 217 meV per atom below the crystal.", "Spins are parallel out to 3.83 Å, and opposed in all of the Co2–Co2 pairs at 4.40 Å and in none of the Co1–Co2 pairs at 4.44 Å. The spins form (001) layers 1.9 to 4.4 Å apart, three up and three down.", "This is the lowest state found from 11 collinear starts. The list's distances and energies, per Co, are from rougher runs with fewer k-points, on the structure relaxed from parallel spins. With the two compared states relaxed and with the full k-points, this state lies 5.5 meV per Co below parallel spins. The list leaves out further states, from +149 up."]}}